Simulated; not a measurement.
{"formula": "MgTe2O5", "space_group": "Pbcn", "property": "point defect", "of": {"defect": "Sb on Te's site"}, "method": {"name": "DD-RSH-CAM supercell at one k-point, with the atoms held where r²SCAN left them after a search in PBEsol, and corrected for its size", "program": "Our DFT code for the hybrid's energies, with VASP 6.6.1 for the search and the defect's orbitals, our DFT code for the band gap and the permittivities, and pydefect 0.10.1 for the correction", "known_error": "Seventeen donors' levels were 0.19 eV from measured ones on average, but the six deeper than 0.1 eV were 0.4 off and the worst 1.7. Those checks against measurement, and any on this hybrid's levels in the notes, took its energies from VASP, and weren't repeated with our DFT code's, which are used here."}, "notes": ["Charges from +1 to −1 were calculated, in a supercell of 128 atoms whose images lie 12.9 Å apart. There, at one mean-value k-point, away from Γ, VASP relaxed nine defect structures with PBEsol, and then, with r²SCAN, the best at each charge that the defect held. A relaxation stops, often at its first step in the second functional, once it is predicted to gain under 4 meV more in the first or 8 meV in the second, and that gain is counted. One that runs out of steps may have up to 50 meV left. The size correction (after Kumagai and Oba) uses a static permittivity of 8 to 21 by axis.", "Only the nearest neighbours are listed, so longer bonds may be left out.", "In our tests on nine oxides of Zn, Cd or main-group metals, DD-RSH-CAM's gap was always wider than the measured one, by 0.7 eV on average. So this gap may be too wide, and levels may lie nearer one edge or both than is given.", "The remaining notes are on the crystal's structure and ground state.", "The gap in r²SCAN is typically 20 to 30% too narrow, by our tests."], "caution": "Some of these results are doubtful; see the notes after them.", "structure": {"cell": {"a": 7.291, "b": 10.697, "c": 5.988}, "sites": [["Mg", "4c", 0, 0.0574, 0.25], ["Te", "8d", 0.1347, 0.3455, 0.009], ["O", "4c", 0, 0.4372, 0.25], ["O", "8d", 0.1485, 0.066, 0.5504], ["O", "8d", 0.1897, 0.2051, 0.1832]], "relaxed_in": "r²SCAN", "starting_structure": "a measured one from the Crystallography Open Database"}, "values": {"host_band_gap_eV": 4.25, "stable_charges": [0, -1], "further_charges_may_be_stable": true, "transition_levels": [{"charges": "0/-1", "above_valence_band_eV": 1.1, "below_conduction_band_eV": 3.16}]}, "ground_state": {"method": "r²SCAN", "program": "our DFT code", "energy_above_hull_meV_per_atom": 10, "magnetic_order": "none"}, "notes_on_the_results": {"notes": ["VASP then ran DD-RSH-CAM on three of the defect's structures and on the perfect cell, with the atoms held. Those are the states that were stable in r²SCAN or might become so, and the hybrid hasn't tested any other charge. The valence-band top is the perfect cell's highest level, moved by r²SCAN's step from its k-point to the true top, and the gap of 4.3 eV is DD-RSH-CAM's by our DFT code. These values leave out spin–orbit coupling, which narrows the ground state's gap by 0.05 eV. DD-RSH-CAM's share of exact exchange falls from 100% at short range to 24% at long range, which is the inverse of the crystal's electronic permittivity, and is half way between at 0.4 Å. Our DFT code then ran each of VASP's DD-RSH-CAM supercells again, with its own PAW files, starting from VASP's spins, and sought no other spin. The hybrid's energies and forces, the potentials for its size corrections and the perfect cell's levels are all our DFT code's. VASP's runs give only the shapes and heights of the defect's orbitals, which decide whether a state counts, and the atoms' shares of the spin.", "As the Fermi level rises through the gap, the defect's charge goes from 0 to −1. (0/−1) lies 1.10 eV above the valence-band top and 3.16 eV below the conduction-band bottom. No positive state was found to be stable in the gap (but no starting structure put a second hole into the first one's distortion).", "Counting from the valence-band top, the study from r²SCAN's energies, in HSE06's gap of 3.4 eV, has (0/−1) at 0.82 eV. That puts (0/−1) 2.54 eV below HSE06's conduction-band bottom. That study's energy at a charge of 0 isn't plain r²SCAN's, whose self-interaction tends to spread a carrier. The trapped hole's energy is taken from its orbital, as calculated in the same structure without that carrier.", "At a charge of −1, it has 3 O at 1.92 to 2.12 Å, where Te had 3 O at 1.86 to 2.00 Å. At a charge of 0, with one unpaired electron and 61% of the atoms' spin on one Sb and two O, it has 4 O at 1.89 to 2.26 Å, where Te had 4 O at 1.86 to 2.40 Å.", "At a charge of 0, DD-RSH-CAM leaves a force of 1.2 eV/Å, net of any in the perfect cell, on an atom, so that state might gain up to some tenths of an eV by relaxing. With self-interaction taken out, the study in r²SCAN traps a hole 0.82 eV from the valence-band top, at a charge of 0. Methods can differ by half an eV or more on such a carrier, even on one structure."]}, "run_times": {"this_property": ["Our DFT code, r²SCAN DFPT permittivity and Born charges with their ground state (32 atoms, 36 k-points, further k-points of its own for the field's response): 56 s on 16 vCPUs (Intel Xeon).", "Our DFT code, RPA@r²SCAN dielectric matrix at one q-point with its ground state (32 atoms, 2 k-points, 1,948 empty bands, 150 eV screening cutoff): 2.1 min on 16 vCPUs (AMD EPYC).", "Our DFT code, DD-RSH-CAM single point (32 atoms, 24 k-points): 3.3 min on 16 vCPUs (AMD EPYC).", "Our DFT code, DD-RSH-CAM's screened stand-in single point with band energies (32 atoms, 24 k-points, bands at 1 k-point): 3.8 min on 16 vCPUs (AMD EPYC).", "Our DFT code, r²SCAN single point (32 atoms, 24 k-points): 17 s on 4 vCPUs (AMD EPYC).", "Our DFT code, HSE06 single point with band energies (32 atoms, 24 k-points, bands at 1 k-point): 3.0 min on 16 vCPUs (AMD EPYC).", "Our DFT code, r²SCAN single point with band energies (32 atoms, 54 k-points, bands at 4 k-points): 11 s on 16 vCPUs (AMD EPYC).", "Our DFT code, r²SCAN DFPT Γ-point phonons, permittivity and Born charges with their ground state (32 atoms, 36 k-points, further k-points of its own for the field's response): 3.0 min on 16 vCPUs (Intel Xeon).", "pydefect, finite-size charge corrections, 17 runs: 2 to 5 s each on 4 vCPUs (AMD EPYC), summing to 58 s.", "pydefect, finite-size charge corrections: 4 s on 16 vCPUs (Intel Xeon).", "Our DFT code, DD-RSH-CAM single point of a supercell, 2 runs (128 atoms, 1 k-point, spin-polarised): 6.5 to 8.6 min each on 16 vCPUs (Intel Xeon).", "Our DFT code, DD-RSH-CAM single point of a supercell, 2 runs (128 atoms, 1 k-point): 28 to 39 min each on 4 vCPUs (Intel Xeon).", "Its runs, timed or not, include those on the perfect crystal, and the semilocal search for the defect's structures."]}}